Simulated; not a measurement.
{"formula": "Ca2MnSe3", "space_group": "Cmcm", "property": "relaxed structure and formation energy", "method": {"name": "r²SCAN+rVV10", "program": "dft"}, "notes": ["A learned potential took the relaxation's first steps, and DFT finished it. No distortion of lower symmetry was looked for, except any that an order of spins or orbitals brings, so the crystal may be unstable against one.", "The hull is built from a list of measured and predicted phases of these elements, in the same method. Most of those were relaxed by a learned potential and then loosely by DFT, which in a few left the potential's cell as it was.", "In our tests the cohesive energies of 22 transition metals missed by 0.4 eV per atom on average, and a compound carries its elements' errors in proportion.", "A label such as Ca1 counts that element's sites, in the structure's order.", "The formation energy is relative to fcc Ca, antiferromagnetic δ-Mn (lower in r²SCAN+rVV10 than its usual form) and trigonal Se.", "Its gap is called direct or indirect in the zone of the magnetic cell, which is twice as large as the crystal's primitive cell and folds its bands.", "Without a U, the gap in r²SCAN+rVV10 of a compound with moments on an open d shell can be several times too narrow.", "r²SCAN+rVV10 can choose the wrong magnetic order, or give one to a crystal that really has none."], "caution": "Some of these results are doubtful; see the notes after them.", "structure": {"cell": {"a": 4.049, "b": 13.25, "c": 11.172}, "sites": [["Ca", "4a", 0, 0, 0], ["Ca", "4c", 0, 0.238, 0.25], ["Mn", "4c", 0, 0.5219, 0.25], ["Se", "4c", 0, 0.9088, 0.25], ["Se", "8f", 0, 0.3571, 0.5812]], "relaxed_in": "r²SCAN+rVV10", "before_relaxation": {"source": "a calculated one from the Open Quantum Materials Database", "space_group": "Cmcm", "cell": {"a": 4.075, "b": 13.301, "c": 11.311}, "sites": [["Ca", "4a", 0, 0, 0], ["Ca", "4c", 0, 0.2392, 0.25], ["Mn", "4c", 0, 0.5259, 0.25], ["Se", "4c", 0, 0.9096, 0.25], ["Se", "8f", 0, 0.3563, 0.5817]]}}, "values": {"formation_energy_eV_per_atom": -1.76, "energy_above_hull_meV_per_atom": 108, "cohesive_energy_eV_per_atom": 4.43, "band_gap_eV": 1.86, "gap_is_direct": false, "least_direct_gap_eV": 1.88, "density_g_per_cm3": 4.12, "volume_Å3_per_atom": 24.97, "magnetic_order": "antiferromagnetic", "kind_of_order_is_decided_in_this_method": true, "net_moment_μB_per_formula_unit": 0.0, "dimensions_of_bonding": 3, "is_polar": false, "nearest_neighbours_Å": {"Mn–Se": 2.48, "Ca–Se": 2.92}, "neighbours": {"Ca1": "6 Se (4 at 2.92 and 2 at 3.04 Å) [CaSe₆ octahedron]", "Ca2": "6 Se at 3.04 Å [CaSe₆ trigonal prism]", "Mn": "4 Se (2 at 2.48 and 2 at 2.52 Å) [MnSe₄ tetrahedron, angles 99 to 113°]", "Se1": "2 Mn at 2.52 Å (107° apart) and 4 Ca at 3.04 Å", "Se2": "1 Mn at 2.48 Å and 4 Ca (2 at 2.92 and 2 at 3.04 Å)"}, "shortest_distances_of_other_pairs_Å": {"Ca–Mn": 3.46}, "lowest_mixture_of_other_formulas": [{"formula": "CaSe", "space_group": "Fm-3m", "share_of_atoms": 0.667, "formation_energy_eV_per_atom": -2.337, "structure_is_from": "the Materials Project"}, {"formula": "MnSe", "space_group": "P6_3/mmc", "share_of_atoms": 0.333, "formation_energy_eV_per_atom": -0.93, "structure_is_from": "the Materials Project"}], "energy_above_that_mixture_meV_per_atom": 108}, "notes_on_the_results": {"notes": ["In a separate calculation of its elastic constants at 0 K, a strain lowered the structure's energy, so it came out mechanically unstable. These values are for it undistorted.", "Through its 6 Se, Ca1 shares edges with 4 Ca and 4 Mn, and corners with 10 Ca (Ca–Se–Ca 107 to 158°). Through its 6 Se, Ca2 shares faces with 2 Ca, edges with 2 Ca and 3 Mn, and corners with 8 Ca (Ca–Se–Ca 107 to 158°) and 2 Mn. Through its 4 Se, Mn shares edges with 7 Ca, and corners with 2 Ca and 2 Mn (Mn–Se–Mn 107°).", "Another structure of this formula, one built by analogy with a form of Ba₂MnSe₃, in space group Pnma, lies 11 meV per atom below the crystal. That structure has a formation energy of −1.771 eV per atom and 24.2 Å³ per atom, and is listed with 24 atoms in its primitive cell. On its own mesh of k-points, that structure's gap is 1.9 eV in r²SCAN+rVV10 (a full calculation may find another magnetic order, and a gap that differs by about 1 eV)."], "on_the_method": {"known_error": "On compounds with a large volume per atom in our tests, it missed measured formation enthalpies by 0.06 eV per atom and volumes by 1.7% on average. Its competing phases and elements may have used any of our builds. Put on one zero, their energies agreed within 0.13 meV per atom in nine of ten, but about one magnetic run in fifty ended in another state."}}, "run_times": {"relaxation_and_ground_state": ["The learned potential PET-OMat, first guess at the structure, which DFT may not use (12 atoms): 14 s on 4 vCPUs (AMD EPYC).", "r²SCAN+rVV10 single point, 8 runs (spin-polarised): from 16 s (12 atoms, 24 k-points, light settings) to 35 s (24 atoms, 12 k-points, light settings) on 4 vCPUs (Intel Xeon), summing to 3.4 min.", "r²SCAN+rVV10 single point, 7 runs (spin-polarised): from 5 s (24 atoms, 12 k-points, light settings) to 21 s (24 atoms, 72 k-points) on 16 vCPUs, summing to 94 s.", "r²SCAN+rVV10 relaxation, 2 runs (spin-polarised, 5 steps): 8 s (12 atoms, 40 k-points) and 14 s (24 atoms, 20 k-points) on 16 vCPUs (AMD EPYC).", "r²SCAN+rVV10 single point with band energies, 4 runs (24 atoms, 72 k-points, spin-polarised): from 36 s (bands at 29 k-points) to 2.2 min (bands at 69 k-points) on 16 vCPUs, summing to 4.5 min.", "Together these used 2.0 vCPU-hours."]}}